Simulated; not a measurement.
{"formula": "Sr3Fe2O8", "space_group": "C2/m", "property": "magnetic ground state among collinear orders", "method": {"name": "r²SCAN", "program": "dft", "known_error": "On insulators without a U in our tests, it told rightly whether a magnet has a net moment or is an antiferromagnet in 124 of 135, missed measured ordered moments by 0.4 μB on average, and gave an order to 9 of 22 that really have none. Its competing phases and elements may have used any of our builds. Put on one zero, their energies agreed within 0.13 meV per atom in nine of ten, but about one magnetic run in fifty ended in another state."}, "notes": ["The moments are spins alone, and a site's is that within a sphere whose radius is about 0.4 of its atom's shortest bond.", "A label such as O2 counts that element's sites, in the structure's order."], "caution": "Some of these results are doubtful; see the notes after them.", "values": {"magnetic_order": "antiferromagnetic", "kind_of_order_is_decided_in_this_method": true, "net_moment_μB_per_formula_unit": 0.0, "site_moments_μB": {"Fe": [2.09, -2.09], "O2": [0.15, -0.15], "O3": [0.1, -0.1], "O1": [0.1, -0.1]}, "list_of_orders_from_another_structure_or_filling": [{"order": "spins opposed in all of the Fe–Fe pairs at 4.02 Å and 2/3 at 4.29 Å", "energy_meV_per_magnetic_atom": -6.9}, {"order": "the ground state's order (spins opposed in all of the Fe–Fe pairs at 4.02 Å and all at 4.29 Å)", "energy_meV_per_magnetic_atom": -5.9}, {"order": "spins opposed in all of the Fe–Fe pairs at 4.02 Å and 1/3 at 4.29 Å", "energy_meV_per_magnetic_atom": -5.0}, {"order": "spins opposed in all of the Fe–Fe pairs at 4.02 Å and none at 4.29 Å", "energy_meV_per_magnetic_atom": -1.1}, {"order": "parallel spins", "energy_meV_per_magnetic_atom": 0}]}, "structure": {"cell": {"a": 9.439, "b": 5.522, "c": 7.463, "beta": 113.95}, "sites": [["Sr", "2a", 0, 0, 0], ["Sr", "4i", 0.2061, 0, 0.6152], ["Fe", "4i", 0.4071, 0, 0.2152], ["O", "4i", 0.2648, 0, 0.2972], ["O", "4i", 0.3017, 0, 0.9687], ["O", "8j", 0.0297, 0.2611, 0.311]], "relaxed_in": "r²SCAN", "starting_structure": "a calculated one from the Alexandria database"}, "ground_state": {"method": "r²SCAN", "program": "dft", "energy_above_hull_meV_per_atom": 59}, "notes_on_the_results": {"notes": ["By their coarse meshes of k-points, the list's energies can be several meV off.", "The runs in the list of orders had another structure, spin state or filling of the orbitals than the ground state, so their energies don't measure the coupling of its spins.", "The crystal's relaxation began in space group R-3m with 13 atoms in the primitive cell, and didn't keep that symmetry.", "Spins are opposed in all of the Fe–Fe pairs at 3.89 Å and in all at 4.24 Å. The spins form alternating (001) layers, 2.9 to 3.9 Å apart.", "This is the lowest state found from 14 collinear starts. The list's distances and energies, per Fe, are from rougher runs with fewer k-points, on the structure to which parallel spins first relaxed. With the two compared states relaxed and with the full k-points, this state lies 5.4 meV per Fe below parallel spins. The order that is lowest in the list ends 12.4 meV per Fe above this one. The list leaves out further states, from −0.2 up.", "Parallel spins gain 56 meV per Fe by a distortion that changes the crystal's symmetry, to which an opposed order led, and the comparison allows for that.", "Without a U, the gap in r²SCAN of a compound with moments on an open d shell can be several times too narrow."]}}